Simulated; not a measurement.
{"formula": "ZnGeP2", "space_group": "I-42d", "property": "a first look at the mean thermal expansion and, from orthorhombic up, each axis's", "method": {"name": "quasi-harmonic phonons in a learned potential, starting from the crystal as relaxed in r²SCAN", "program": "the learned potential PET-MAD", "settings": {"potential": "PET-MAD"}, "run_in": "PET-MAD", "by_quantity": ["bulk modulus: PET-MAD, Reuss's bound at 300 K, on a structure that the potential relaxed and DFT didn't", "Grüneisen parameter: PET-MAD, quasi-harmonic to first order, on a structure that the potential relaxed and DFT didn't, at 300 K", "heat capacity: PET-MAD, quasi-harmonic to first order, at constant pressure, on a structure that the potential relaxed and DFT didn't, at 300 K", "linear thermal expansion: PET-MAD, quasi-harmonic to first order, on a structure that the potential relaxed and DFT didn't, at 300 K; a mean over directions", "mean linear thermal expansion: PET-MAD, quasi-harmonic to first order, on a structure that the potential relaxed and DFT didn't; a mean over directions"], "in_general": "The potential, not DFT, relaxes the crystal, whose phonons are calculated with it pulled and pushed. Grüneisen's relation gives the expansion, at the volume of 0 K. A potential's phonons can change erratically with strain. Which axis expands most is often wrong. The potential gives the forces and stresses. Our own scripts relax the crystal and take its compliance and force constants by finite differences, phonopy interpolates those, and the scripts sum over the modes.", "caveats": ["This first-order formula was chosen here over the full quasi-harmonic one because it matched measured expansions better, and this crystal may have been among those compared."]}, "caution": "Some of these results are doubtful; see the notes after them.", "values": {"mean_linear_thermal_expansion_at_300_K_by_a_learned_potential_in_10⁻⁶/K": 6.3, "mean_linear_thermal_expansion_from_300_to_1000_K_by_a_learned_potential_in_10⁻⁶/K": 7.1, "mean_Grüneisen_parameter_at_300_K_by_a_learned_potential": 0.76, "thermal_pressure_coefficient_at_300_K_by_a_learned_potential_in_MPa/K": 1.38, "Reuss_bulk_modulus_at_300_K_by_a_learned_potential_in_GPa": "72.8 (and 74.6 at 0 K without vibrations)", "heat_capacity_at_constant_pressure_at_300_K_by_a_learned_potential_in_J/(K·mol_of_atoms)": 22.2, "thermal_expansion_along_a_at_300_K_by_a_learned_potential_in_10⁻⁶/K": 6.6, "thermal_expansion_along_b_at_300_K_by_a_learned_potential_in_10⁻⁶/K": 6.6, "thermal_expansion_along_c_at_300_K_by_a_learned_potential_in_10⁻⁶/K": 5.5}, "structure": {"cell": {"a": 5.447, "c": 10.73}, "sites": [["Zn", "4a", 0, 0, 0], ["Ge", "4b", 0, 0, 0.5], ["P", "8d", 0.2542, 0.25, 0.125]], "relaxed_in": "r²SCAN", "starting_structure": "a measured one from the Crystallography Open Database"}, "notes_on_the_results": {"notes": ["Thermal expansion, quasi-harmonic to first order, in the learned potential PET-MAD, which learned r²SCAN. The potential itself relaxed the crystal, to 19.99 Å³ per atom, and every value here is for that structure, which DFT didn't relax. The phonons are on a dense mesh, with the crystal pulled and pushed a little. The axes are those of its cell in I-42d, with a = 5.45 and c = 10.75 Å. The values along them are very unsure: the length of our pulls alone can part two equivalent directions by 10 × 10⁻⁶/K, as it did when hcp Zr was treated as orthorhombic. It leaves out electrons, spins, defects, melting and other changes of phase, and any anharmonicity beyond the modes' shift with strain.", "At 300 K the mean linear coefficient is 6.3 × 10⁻⁶/K: 6.6 across c and 5.5 along c. The mean coefficient is 2.0 at 100 K, 5.1 at 200 K, 6.8 at 400 K, 7.0 at 500 K, 7.3 at 700 K, 7.4 at 1000 K and 7.4 at 1300 K, and averages 7.1 from 300 to 1000 K. The modes and the stiffness are kept as at 0 K, so a real crystal's coefficient usually rises further when hot.", "At 300 K the coefficient is the mean Grüneisen parameter, 0.76, times the heat capacity, 1.83 J/(K cm³), over three times the bulk modulus, 73.5 GPa by Reuss's bound, all at the volume that zero-point motion gives at 0 K. The first two multiply to the thermal pressure coefficient, by which the pressure rises at fixed volume: 1.38 MPa/K.", "The lowest third of the modes, at 100 cm⁻¹ on average and with 45% of their kinetic energy on Zn, have a Grüneisen parameter of 0.02, and add 0.1 × 10⁻⁶/K to the mean coefficient. For the middle third (248 cm⁻¹, 48% on P) those are 1.17 and 3.2, and for the highest (351 cm⁻¹, 81% on P) 1.21 and 3.0.", "If the cell were held, the thermal pressure would grow by 1.40 across c and 1.34 along c, in MPa/K. The compliances that turn that into strain, at the volume of 0 K, are S₁₁ + S₁₂ = 8.46, S₁₃ = −3.87 and S₃₃ = 12.2 per TPa.", "Zero-point motion changes the static crystal's volume by +0.49%, and warming to 300 K by a further +0.30%. That takes the bulk modulus from the static crystal's 74.6 GPa to 72.8. The heat capacity at 300 K is 22.1 J/(K·mol of atoms) at constant volume, and 22.2 at constant pressure."], "on_the_method": {"caveats": ["The phonons are on a dense mesh, with the crystal pulled and pushed a little. The axes are those of its cell in I-42d, with a = 5.45 and c = 10.75 Å. The values along them are very unsure: the length of our pulls alone can part two equivalent directions by 10 × 10⁻⁶/K, as it did when hcp Zr was treated as orthorhombic. It leaves out electrons, spins, defects, melting and other changes of phase, and any anharmonicity beyond the modes' shift with strain."]}}, "run_times": {"this_calculation": ["The learned potential PET-MAD, relaxation (8 atoms): 11 s on 4 vCPUs (AMD EPYC).", "The learned potential PET-MAD, relaxation, and quasi-harmonic phonons in supercells (8-atom unit cell): 2.6 min on 4 vCPUs (AMD EPYC).", "Together these used 11 vCPU-minutes."]}}